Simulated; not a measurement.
{"formula": "LaMgSn6", "space_group": "P4/mmm", "property": "optical response and colour of a metal", "method": {"name": "r²SCAN", "program": "dft", "known_error": "In our tests on 21 metals, its reflectance near 633 nm missed the measured one by 4 percentage points in the median, but by 19 to 28 in copper, TiN and AuAl₂, and in an earlier test by 38 in VN."}, "notes": ["The spectrum is that of independent particles, without local fields or spin–orbit coupling. The free electrons' damping isn't calculated, but taken as 0.1 eV. The transitions between bands are smeared by 0.1 eV, and their lifetimes, which would smooth peaks and dips, are left out.", "A reflectance is a flat surface's at normal incidence, and the colour is that of its mirror reflection in daylight. They and ε are means over polarisations. The film is free-standing and has that mean ε, and the sunlight is AM1.5G. The sphere is far smaller than the wavelength, and a value for a range is a mean over photon energy.", "r²SCAN misplaces the f levels of La, so the transitions from or to them are unreliable.", "The lowest plasmon is taken as the first energy at which ε₁ rises through zero with an ε₂ under 2, or under 5 if that zero is sharp. The strongest peak of energy loss can lie far higher. Over 8 eV ε₁ often grazes zero, so the plasmon can be many eV wide, and another zero could have counted. Its energy hasn't been tested against measurement.", "The remaining notes are on the crystal's structure and ground state.", "r²SCAN puts grey tin, the reference for Sn, about 0.1 eV per atom too far below white tin, the metal (against the real difference in Mehl et al., arXiv:2010.07168). So a metal's formation energy can be about 0.1 eV too high for each Sn atom, as our fit to measured intermetallics also finds, with a wide scatter. That changes its energy above the hull only where elemental Sn is a competing phase."], "caution": "The crystal's structure or ground state is in some doubt; see the notes after the results.", "values": {"unscreened_plasma_energy_of_free_electrons_eV": 5.79, "least_unscreened_plasma_energy_over_polarisations_eV": 5.66, "polarisation_of_plasmon_and_onset": "none, as they are those of the mean ε", "lowest_plasmon_eV": 13.29, "interband_onset_eV": null, "reflectance_percent": {"450 nm": 73, "550 nm": 79, "633 nm": 81, "650 nm": 81}, "permittivity_at_633_nm": {"ε1": -28, "ε2": 23}, "interband_ε2": {"0.5 eV": 174, "0.75 eV": 123, "1 eV": 85, "1.25 eV": 57, "1.5 eV": 40, "2 eV": 22, "3 eV": 12, "5 eV": 4.3}, "plasmonic_quality_−ε1/ε2_at_633_nm": 1.2, "colour_CIELAB": {"L*": 91, "a*": -1, "b*": 5, "C*": 5}, "sunlight_absorbed_by_an_opaque_piece_percent": 20, "daylight_through_a_10_nm_film_percent": 16, "width_of_hyperbolic_range_eV": 0.0, "absorption_of_a_small_sphere_in_water_um2_per_um3": {"400 to 700 nm": 10, "700 to 1350 nm": 1.7}, "mean_interband_ε2_from_800_to_2500_nm": 90}, "structure": {"cell": {"a": 4.722, "c": 9.531}, "sites": [["La", "1a", 0, 0, 0], ["Mg", "1b", 0, 0, 0.5], ["Sn", "1c", 0.5, 0.5, 0], ["Sn", "1d", 0.5, 0.5, 0.5], ["Sn", "4i", 0, 0.5, 0.264]], "relaxed_in": "r²SCAN", "starting_structure": "a calculated one from the Alexandria database"}, "ground_state": {"method": "r²SCAN", "program": "dft", "energy_above_hull_meV_per_atom": 112, "magnetic_order": "none"}, "notes_on_the_results": {"notes": ["The free electrons' plasma energy is 5.79 eV (5.7 across c and 6.0 along c). With the transitions between bands, the lowest plasmon lies at 13.29 eV, where the mean ε₁ rises through zero and ε₂, with the free electrons' part, is 0.20.", "The mean ε₂ of the transitions between bands is already over 1 at 0.3 eV, the lowest energy that is looked at, so no onset is given. A clear window, in which it stays under 1 just above the plasmon, is looked for only where the plasmon lies under 5 eV.", "At 633 nm, depending on the polarisation, it reflects 82% across c and 78% along c, a contrast of 3 points by the unrounded values.", "The absorption of a small sphere of it in water has no strong, clear peak between 0.5 and 5 eV, but rises to 76 μm² per μm³ by 5 eV. The sphere's plasmon needs ε₁ near −3.5 and a small ε₂.", "The remaining notes are on the crystal's structure and ground state.", "Another structure of this formula, one from Alexandria in space group P4/mmm too but with its atoms arranged differently, lies 39 meV per atom below the crystal."]}, "run_times": {"this_property": ["r²SCAN single point with independent-particle optics (8 atoms, 294 k-points, 147-point k-mesh for the optics, 125 bands, k·p interpolation between the k-points): 2.2 min on 4 vCPUs (Intel Xeon)."]}}